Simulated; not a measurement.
{"formula": "NaSrMnBr5", "space_group": "C2/c", "property": "effective masses", "method": {"name": "r²SCAN+U+rVV10 without spin–orbit coupling or phonons, as the bare bands' conductivity masses, averaged over each edge's carriers at 300 K", "program": "The DFT code and BoltzTraP2 26.3.1"}, "notes": ["A carrier's mass is the harmonic mean over directions.", "The distance to the next band is the least at one k-point, among the states within 0.1 eV of the edge.", "The moments are held in their order, which a real crystal may have lost at 300 K. Another order, even of nearly the same energy, can halve or double a heavy mass.", "These masses can depend strongly on the U, and with the same U two codes differed by a quarter in one of our tests. Real carriers in such a crystal may hop as small polarons, which are left out.", "The remaining notes are on the crystal's structure and ground state.", "In our tests on five chlorides and bromides, the gap in r²SCAN with a U was up to 1.5 eV too narrow.", "r²SCAN+U+rVV10 can choose the wrong magnetic order, or give one to a crystal that really has none."], "caution": "Some of these results are doubtful; see the notes after them.", "values": {"electron_mass_mₑ": 0.42, "electron_masses_by_direction_mₑ": {"at 10° from c": 0.45, "across that direction": 0.4}, "electron_density_of_states_mass_mₑ": 0.41, "effective_density_of_conduction_states_at_300_K_per_cm3": 6.5e+18, "distance_to_the_next_conduction_band_of_its_spin_eV": 0.24, "hole_mass_mₑ": 4.4, "hole_masses_by_direction_mₑ": {"at 5° from [101]": 2.0, "along [10−1]": 11, "along b": 11}, "hole_density_of_states_mass_mₑ": 3.7, "effective_density_of_valence_states_at_300_K_per_cm3": 1.8e+20, "distance_to_the_next_valence_band_of_its_spin_eV": 0.0}, "structure": {"cell": {"a": 9.459, "b": 12.219, "c": 10.404, "beta": 113.92}, "sites": [["Na", "4e", 0, 0.3547, 0.25], ["Sr", "4a", 0, 0, 0], ["Mn", "4e", 0, 0.6767, 0.25], ["Br", "4e", 0, 0.1169, 0.25], ["Br", "8f", 0.1559, 0.2037, 0.6609], ["Br", "8f", 0.1607, 0.4512, 0.9443]], "relaxed_in": "r²SCAN+U+rVV10 (U = 1.7 eV on Mn)", "starting_structure": "a calculated one from the Alexandria database"}, "ground_state": {"method": "r²SCAN+U+rVV10", "program": "dft", "energy_above_hull_meV_per_atom": 101, "magnetic_order": "antiferromagnetic", "kind_of_order_is_decided_in_this_method": false}, "notes_on_the_results": {"notes": ["The magnetic cell is twice as large as the crystal's primitive cell. That folds the bands, so the next band can be the same one, brought from another wavevector.", "The remaining notes are on the crystal's structure and ground state.", "The magnetic order is undecided, since the lowest states are too close to rank with confidence.", "The gap depends on the order: in r²SCAN+U+rVV10 and on the same k-points, another state, with a net moment of 5.0 μB per formula unit, has a gap that is 0.18 eV narrower."], "on_the_method": {"known_error": "We have no test on magnets or on bands as narrow as its holes', whose masses depend strongly on the functional and the U, and whose real carriers often hop as small polarons."}}, "run_times": {"this_property": ["r²SCAN+U+rVV10 single point with band energies, 8 runs (32 atoms, 48 k-points, spin-polarised): from 31 s (bands at 20 k-points) to 5.6 min (bands at 127 k-points) on 16 vCPUs, summing to 31 min.", "BoltzTraP2, band interpolation and Boltzmann transport (32 atoms, 36 bands, 389 irreducible k-points): 12 s on 4 vCPUs (Intel Xeon).", "Together these used 8.2 vCPU-hours."]}}